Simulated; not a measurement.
{"material": "amorphous Hf₀.₅Mg₀.₅O₁.₂₉N₀.₁₄ on 3C-SiC", "family": "amorphous insulators on silicon, germanium and other cubic channels", "design": {"channel": "3C-SiC", "host": "Mg", "guest": "Hf", "share": 0.5, "nitrogen": 0.1}, "what": "one cell of amorphous Hf₀.₅Mg₀.₅O₁.₂₉N₀.₁₄", "formula": "Hf23Mg23N6O60", "method": "Quenched from the melt with the learned potential PET-MAD, which also gave the vibrations, and relaxed with its cell in r²SCAN (our DFT code). The gap with vibrations is from one snapshot, so its difference from the gap at rest is noisy. A gap is at Γ. It passes over one filled level for every 20 anions, and up to as many empty ones that are spread over fewer than ten atoms. The optical permittivity is from r²SCAN in VASP.", "check_against_measurements": {"summary": "This method failed its check, against internal photoemission from one group on 12 channels and photoemission from seven groups on silicon. Between channels, a change in the insulator's conduction edge over the channel's valence edge was 0.68 eV off (root mean square), where 0.5 was allowed and predicting no change gives 0.70. A change of insulator was 0.69 eV off for electrons, against 0.64, and 0.87 for holes, against 0.92. Without silica, both were about twice as far off as predicting no change. Against internal photoemission, the conduction edges of insulators other than silica lay 0.5 eV too low on silicon, on average, and 0.5 eV too high on germanium. Barriers for holes were 0.7 eV too high on average, and Al₂O₃'s and HfO₂'s on silicon 0.9 to 2.3 eV too high. Nine of the alloy channels weren't compared, SiGe among them. The channel's gap, which the barrier for electrons subtracts, is unchecked, as are the density, the permittivity and the bonds.", "properties": {}}, "caveats": ["By our own rule, a cell is partly crystallised if its cations' strongest Bragg peak is over half a perfect crystal's. Glassy ones have 0.15 to 0.4 of it, and some lie between.", "The hybrid's gaps of these glasses can miss those of real films by about 2 eV either way. Silica's is 9.9 eV against a measured 8.9 (Afanas'ev and Stesmans, 2000)."], "quench_ps": 14.4, "partly_crystallised": false, "density_g_cm3": 7.174, "optical_permittivity_zz": 4.015, "gap_ev": {"r2scan": 3.915, "hse06": 4.776, "dielectric_dependent_pbe0": 5.506, "dielectric_dependent_pbe0_with_vibrations": 5.2}, "cations": {"Hf": {"anions_around": 6.304, "median_bond_angstrom": 2.121}, "Mg": {"anions_around": 5.174, "median_bond_angstrom": 2.052}}, "largest_force_left_ev_angstrom": 0.023, "structure_from_learned_potential": {"lattice_angstrom": [[11.007, 0.0, 0.0], [0.0, 11.007, 0.0], [0.0, 0.0, 11.007]], "sites_fractional": [["N", 0.9666, 0.3994, 0.1688], ["O", 0.8757, 0.8693, 0.2218], ["Mg", 0.9794, 0.5822, 0.7325], ["Mg", 0.8072, 0.2197, 0.8722], ["Hf", 0.0798, 0.9227, 0.85], ["O", 0.1161, 0.8139, 0.4918], ["O", 0.6724, 0.0875, 0.562], ["Hf", 0.125, 0.3634, 0.2757], ["Hf", 0.4187, 0.286, 0.2741], ["O", 0.0097, 0.5727, 0.9238], ["Hf", 0.646, 0.2628, 0.4826], ["O", 0.3815, 0.7185, 0.5906], ["Mg", 0.8174, 0.0678, 0.6722], ["Hf", 0.0856, 0.6126, 0.4603], ["Hf", 0.5919, 0.9988, 0.903], ["Hf", 0.3418, 0.8801, 0.0689], ["Mg", 0.5003, 0.0381, 0.5909], ["O", 0.7592, 0.5323, 0.3223], ["Hf", 0.5775, 0.3391, 0.0161], ["O", 0.1972, 0.7417, 0.1341], ["O", 0.9929, 0.6762, 0.3024], ["O", 0.6021, 0.3146, 0.2055], ["Mg", 0.0675, 0.8601, 0.1588], ["Mg", 0.2115, 0.469, 0.7177], ["O", 0.3829, 0.1102, 0.2174], ["O", 0.7969, 0.5534, 0.7053], ["O", 0.2553, 0.02, 0.4496], ["Hf", 0.8943, 0.0624, 0.3104], ["O", 0.2706, 0.5255, 0.0528], ["O", 0.7502, 0.0568, 0.8358], ["O", 0.5252, 0.4013, 0.4072], ["O", 0.9208, 0.6751, 0.5388], ["O", 0.2586, 0.6395, 0.3932], ["O", 0.4038, 0.3006, 0.0767], ["Mg", 0.8643, 0.3876, 0.3275], ["Mg", 0.9899, 0.2195, 0.1017], ["Mg", 0.6871, 0.156, 0.1881], ["O", 0.808, 0.6245, 0.0555], ["O", 0.6269, 0.159, 0.0108], ["O", 0.0312, 0.1885, 0.3028], ["O", 0.0627, 0.9632, 0.31], ["Hf", 0.5423, 0.7629, 0.6841], ["O", 0.2004, 0.9889, 0.115], ["O", 0.9623, 0.2849, 0.9402], ["N", 0.4989, 0.4048, 0.8591], ["Mg", 0.2727, 0.203, 0.5282], ["Mg", 0.831, 0.9427, 0.0583], ["Mg", 0.9669, 0.827, 0.3903], ["Mg", 0.8908, 0.7303, 0.9304], ["O", 0.299, 0.4408, 0.2681], ["Mg", 0.5431, 0.7712, 0.3252], ["O", 0.53, 0.8923, 0.0398], ["O", 0.2369, 0.8361, 0.9102], ["O", 0.5799, 0.5962, 0.5694], ["O", 0.1433, 0.0937, 0.8818], ["Hf", 0.9699, 0.3204, 0.5764], ["Hf", 0.4075, 0.5494, 0.9336], ["O", 0.518, 0.8968, 0.4678], ["Hf", 0.7092, 0.9222, 0.4668], ["O", 0.1677, 0.2286, 0.1296], ["N", 0.3379, 0.4079, 0.5945], ["Mg", 0.299, 0.8268, 0.4388], ["O", 0.2611, 0.302, 0.8407], ["O", 0.2002, 0.9185, 0.6917], ["O", 0.9734, 0.9795, 0.7044], ["O", 0.8552, 0.1036, 0.1298], ["O", 0.8747, 0.2304, 0.701], ["O", 0.984, 0.8729, 0.9998], ["O", 0.5441, 0.6655, 0.8424], ["O", 0.7328, 0.8387, 0.9468], ["Hf", 0.8188, 0.6853, 0.2348], ["Hf", 0.6112, 0.7191, 0.0216], ["Hf", 0.4242, 0.3089, 0.7184], ["Mg", 0.8926, 0.817, 0.6514], ["O", 0.0454, 0.4025, 0.7131], ["O", 0.7131, 0.818, 0.6327], ["Hf", 0.9043, 0.4532, 0.0065], ["Mg", 0.0762, 0.2438, 0.8054], ["O", 0.2758, 0.6027, 0.8231], ["Hf", 0.3177, 0.6201, 0.2066], ["O", 0.386, 0.8517, 0.2626], ["Hf", 0.1999, 0.0848, 0.2739], ["O", 0.6764, 0.009, 0.3028], ["O", 0.7985, 0.3962, 0.5091], ["O", 0.3908, 0.0522, 0.9452], ["Hf", 0.7601, 0.5843, 0.5247], ["Mg", 0.236, 0.7354, 0.7016], ["O", 0.4195, 0.7008, 0.0574], ["Hf", 0.0924, 0.9882, 0.5544], ["O", 0.7884, 0.2179, 0.3543], ["N", 0.504, 0.9305, 0.75], ["Mg", 0.6648, 0.4502, 0.7679], ["O", 0.5644, 0.5232, 0.0708], ["O", 0.6483, 0.7398, 0.1919], ["O", 0.7333, 0.7481, 0.4031], ["O", 0.1344, 0.6056, 0.6335], ["Mg", 0.5977, 0.4954, 0.2552], ["O", 0.5986, 0.3157, 0.6509], ["O", 0.7437, 0.3832, 0.9272], ["O", 0.4743, 0.6113, 0.3163], ["Hf", 0.2803, 0.1911, 0.9905], ["Mg", 0.3324, 0.0005, 0.7814], ["Hf", 0.4163, 0.5435, 0.4895], ["O", 0.2524, 0.2463, 0.3608], ["O", 0.0971, 0.181, 0.5807], ["O", 0.9897, 0.7594, 0.7851], ["Mg", 0.4813, 0.0116, 0.3252], ["O", 0.374, 0.1394, 0.6652], ["N", 0.0419, 0.4304, 0.4276], ["N", 0.892, 0.9701, 0.4843], ["O", 0.4944, 0.1713, 0.4199], ["Mg", 0.1675, 0.6532, 0.969]]}, "structure_after_r2scan": {"lattice_angstrom": [[11.041, -0.135, -0.164], [-0.135, 10.901, 0.066], [-0.164, 0.066, 10.982]], "sites_fractional": [["N", 0.9645, 0.401, 0.1632], ["O", 0.8668, 0.8727, 0.2169], ["Mg", 0.9844, 0.582, 0.7351], ["Mg", 0.8084, 0.2395, 0.8366], ["Hf", 0.0785, 0.9207, 0.8465], ["O", 0.1146, 0.8202, 0.4859], ["O", 0.6696, 0.086, 0.5623], ["Hf", 0.1375, 0.3833, 0.2562], ["Hf", 0.4305, 0.2955, 0.2845], ["O", 0.0141, 0.5694, 0.9176], ["Hf", 0.6589, 0.2645, 0.4918], ["O", 0.3828, 0.7065, 0.6069], ["Mg", 0.8143, 0.056, 0.6742], ["Hf", 0.0879, 0.6202, 0.4607], ["Hf", 0.5943, 0.9892, 0.9081], ["Hf", 0.3335, 0.8722, 0.0624], ["Mg", 0.5, 0.0385, 0.5964], ["O", 0.7684, 0.5335, 0.3175], ["Hf", 0.5888, 0.3332, 0.0166], ["O", 0.1952, 0.7477, 0.1323], ["O", 0.9996, 0.6863, 0.2914], ["O", 0.6048, 0.3112, 0.2063], ["Mg", 0.0617, 0.8535, 0.161], ["Mg", 0.2194, 0.4737, 0.7093], ["O", 0.378, 0.1208, 0.2118], ["O", 0.8054, 0.5519, 0.6973], ["O", 0.2674, 0.0212, 0.4413], ["Hf", 0.8999, 0.0684, 0.309], ["O", 0.2217, 0.5066, 0.1103], ["O", 0.7477, 0.0682, 0.8397], ["O", 0.5461, 0.4076, 0.411], ["O", 0.9209, 0.6774, 0.5253], ["O", 0.262, 0.6509, 0.402], ["O", 0.3978, 0.3154, 0.0822], ["Mg", 0.8699, 0.386, 0.3209], ["Mg", 0.9794, 0.2239, 0.0976], ["Mg", 0.6707, 0.1404, 0.1954], ["O", 0.8152, 0.6214, 0.0466], ["O", 0.6065, 0.1485, 0.0179], ["O", 0.0298, 0.1962, 0.3038], ["O", 0.0616, 0.9666, 0.3028], ["Hf", 0.5505, 0.7654, 0.6782], ["O", 0.2054, 0.9976, 0.1082], ["O", 0.9577, 0.2854, 0.9308], ["N", 0.497, 0.4041, 0.8665], ["Mg", 0.2838, 0.2127, 0.522], ["Mg", 0.8313, 0.9508, 0.0521], ["Mg", 0.9592, 0.828, 0.3873], ["Mg", 0.8732, 0.7395, 0.9206], ["O", 0.3337, 0.4566, 0.3019], ["Mg", 0.5575, 0.7945, 0.2959], ["O", 0.5161, 0.8692, 0.0348], ["O", 0.2283, 0.8204, 0.9022], ["O", 0.5881, 0.5973, 0.571], ["O", 0.1536, 0.0934, 0.8783], ["Hf", 0.9857, 0.3154, 0.5655], ["Hf", 0.3647, 0.4772, 0.9734], ["O", 0.5059, 0.892, 0.4813], ["Hf", 0.7039, 0.9242, 0.4636], ["O", 0.1584, 0.2319, 0.1272], ["N", 0.3443, 0.4061, 0.5944], ["Mg", 0.3094, 0.8261, 0.4634], ["O", 0.2666, 0.3141, 0.8765], ["O", 0.2041, 0.9165, 0.6897], ["O", 0.9786, 0.9819, 0.6987], ["O", 0.8434, 0.1079, 0.1331], ["O", 0.8695, 0.2253, 0.6702], ["O", 0.9803, 0.8794, 0.9959], ["O", 0.5879, 0.6578, 0.8249], ["O", 0.7203, 0.8439, 0.9531], ["Hf", 0.8217, 0.6846, 0.2222], ["Hf", 0.5861, 0.701, 0.0086], ["Hf", 0.4386, 0.3109, 0.7191], ["Mg", 0.896, 0.8164, 0.6384], ["O", 0.0579, 0.3946, 0.708], ["O", 0.7192, 0.8348, 0.633], ["Hf", 0.905, 0.4565, 0.0011], ["Mg", 0.0945, 0.2582, 0.8273], ["O", 0.2708, 0.5762, 0.8492], ["Hf", 0.3198, 0.6362, 0.2246], ["O", 0.3846, 0.8453, 0.2511], ["Hf", 0.1947, 0.0929, 0.2723], ["O", 0.6349, 0.9855, 0.2958], ["O", 0.809, 0.3942, 0.4997], ["O", 0.3893, 0.0373, 0.9498], ["Hf", 0.7621, 0.5789, 0.5158], ["Mg", 0.2509, 0.7294, 0.7311], ["O", 0.3967, 0.6722, 0.0481], ["Hf", 0.0979, 0.9896, 0.5533], ["O", 0.7817, 0.2049, 0.3562], ["N", 0.5022, 0.9265, 0.7545], ["Mg", 0.6536, 0.489, 0.7743], ["O", 0.5495, 0.5126, 0.074], ["O", 0.6472, 0.711, 0.1777], ["O", 0.7306, 0.752, 0.3968], ["O", 0.1365, 0.6154, 0.6388], ["Mg", 0.6, 0.5137, 0.254], ["O", 0.608, 0.3214, 0.6586], ["O", 0.7406, 0.3855, 0.9234], ["O", 0.4839, 0.6315, 0.3247], ["Hf", 0.2853, 0.1702, 0.0134], ["Mg", 0.333, 0.0045, 0.7822], ["Hf", 0.4234, 0.5438, 0.4855], ["O", 0.2532, 0.2561, 0.3514], ["O", 0.1093, 0.1796, 0.5656], ["O", 0.9784, 0.762, 0.7831], ["Mg", 0.4549, 0.0125, 0.3369], ["O", 0.377, 0.1421, 0.6702], ["N", 0.0532, 0.4369, 0.4175], ["N", 0.889, 0.9708, 0.4787], ["O", 0.4911, 0.177, 0.4276], ["Mg", 0.1655, 0.6448, 0.9821]]}, "run_times": ["r²SCAN and HSE06 on the channel's crystal in our DFT code (8 atoms): 9 s on 16 vCPUs (AMD EPYC).", "melt, quench and vibrations of the glass with PET-MAD, 6 runs (112 atoms): 1,973 to 2,738 s each on 4 vCPUs (AMD EPYC).", "r²SCAN relaxation of the glass in our DFT code, 6 runs (112 atoms): 167 to 360 s each on 16 vCPUs (AMD EPYC, Intel Xeon).", "levels of the glass in our DFT code, once with HSE06 and twice with dielectric-dependent PBE0, 6 runs (112 atoms): 385 to 897 s each on 16 vCPUs (AMD EPYC, Intel Xeon).", "melt and quench of the insulator on the channel with PET-MAD, 10 runs (241 atoms): 989 to 1,797 s each on 16 vCPUs (AMD EPYC, Intel Xeon).", "r²SCAN relaxation of the stack in our DFT code, 10 runs (241 atoms): 132 to 267 s each on 16 vCPUs (AMD EPYC, Intel Xeon)."]}